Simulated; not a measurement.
{"formula": "C6H15BrN3NaO3", "space_group": "P31c", "property": "piezoelectric response", "method": {"name": "r²SCAN+rVV10, from the Berry phases and stresses of strained cells, the Born charges and the vibrations at Γ, at 0 K, with the response to a field in r²SCAN", "program": "dft", "known_error": "In our tests of r²SCAN on three crystals like wurtzite, d₃₃ was 2 to 20% from the measured one, and a soft crystal's coefficients, or those whose electrons' and atoms' parts largely cancel, can be much further off."}, "notes": ["The H nuclei's zero-point motion is left out, and can change the response greatly where a hydrogen bond is short or a group of atoms turns easily.", "The coefficients are the independent ones of one domain, in Voigt's notation, with x along a and y in the plane of a and b. e is for a held strain, and d for a free crystal. Both change sign in the inverted crystal.", "The remaining notes are on the crystal's structure and ground state.", "The gap in r²SCAN+rVV10 is typically 20 to 30% too narrow, by our tests."], "caution": "Some of these results are doubtful; see the notes after them.", "values": {"largest_longitudinal_e_C_per_m2": 0.02, "largest_longitudinal_d_pC_per_N": 1.3, "largest_shear_d_pC_per_N": 3.3, "size_of_hydrostatic_d_pC_per_N": 0.2, "largest_longitudinal_g_mV_m_per_N": 36.0, "largest_thickness_coupling_k2_percent": 0.0, "largest_shear_thickness_coupling_k2_percent": 0.3, "largest_clamped_film_e31f_C_per_m2": 0.04, "largest_harvesting_figure_GPa": 0.04, "e_C_per_m2": {"e11": 0.0, "e15": -0.03, "e31": 0.01, "e33": 0.0}, "d_pC_per_N": {"d11": -0.2, "d15": -3.2, "d31": 0.2, "d33": -0.1}, "elastic_constants_GPa": {"C11": 45.1, "C12": 16.7, "C13": 13.9, "C33": 33.0, "C44": 10.9, "C15": -2.7}}, "structure": {"cell": {"a": 7.984, "c": 8.732}, "sites": [["Na", "2b", "1/3", "2/3", -0.0035], ["C", "6c", 0.1402, 0.4986, 0.4018], ["C", "6c", 0.1619, 0.6909, 0.3509], ["O", "6c", 0.1317, 0.6867, 0.1893], ["N", "6c", 0.0505, 0.3904, 0.8583], ["H", "6c", 0.0565, 0.2695, 0.886], ["H", "6c", 0.0601, 0.4, 0.7422], ["H", "6c", 0.0493, 0.708, 0.4087], ["H", "6c", 0.0913, 0.781, 0.166], ["H", "6c", 0.1461, 0.5043, 0.5274], ["Br", "2a", 0, 0, 0.1014]], "relaxed_in": "r²SCAN+rVV10", "starting_structure": "a measured one from the Crystallography Open Database"}, "ground_state": {"method": "r²SCAN+rVV10", "program": "dft", "energy_above_hull_meV_per_atom": 130, "magnetic_order": "none"}, "notes_on_the_results": {"notes": ["The longitudinal e is largest in size along (x, y, z) = (−0.83, 0.00, 0.55), at −0.02 C/m². Of that, +0.03 comes from the electrons with the atoms held, and −0.05 from the atoms' shifts, to which the vibration at 502 cm⁻¹ (59% C, 16% H, 13% N and 11% O, by kinetic energy) gives −0.07.", "A plate's most nearly longitudinal thickness vibration has a coupling k² of under 0.1%, however the plate is cut. A shear thickness vibration's k² is up to 0.3%, with the normal along a. Its motion is along (x, y, z) = (0.08, 0.00, 1.00), with an e of 0.03 C/m² in size and a stiffness at zero field of 10.7 GPa. The static permittivity along that normal is 4.0.", "In a film that its substrate holds in the plane, the transverse coefficient e₃₁,f, which is the charge on its faces for a stretch in the plane, is up to 0.04 C/m² in size, with the film's normal along (x, y, z) = (0.75, 0.00, 0.66). The harvesting figure e₃₁,f²/ε is under 0.1 GPa.", "In size, the largest longitudinal d is 1.3 pC/N, along (x, y, z) = (0.83, 0.00, 0.56). The largest voltage coefficient g of a plate with electrodes on its faces, which is d over the free crystal's permittivity, both along its normal, is 36.0 mV m/N, along (x, y, z) = (0.83, 0.00, 0.56). The largest shear coefficient of any cut is 3.3 pC/N in size, with the field along the lattice's [1 −1 0], and the shear in a plane that contains the field. The hydrostatic coefficient, which is the polarisation that an equal pressure on all sides gives, is 0.2 pC/N in size. For a field along the polar axis, in whichever sense gives the larger result, the least of the three principal strain coefficients is −0.1 pC/N. That is no further from zero than its error of 0.8 pC/N, so its sign isn't settled.", "No total e here reaches 0.1 C/m², and two programs' values can differ by 0.02 C/m², so e and the figures that follow from it are rough."]}, "run_times": {"this_property": ["r²SCAN+rVV10 finite-difference Γ-point phonons with their ground state (58 atoms, 3×3×3 k-mesh): 5.7 min on 16 vCPUs (AMD EPYC).", "r²SCAN DFPT permittivity and Born charges with their ground state (58 atoms, 3×3×3 k-mesh, further k-points of its own for the field's response): 21 s on 16 vCPUs (AMD EPYC).", "r²SCAN+rVV10 single point with Berry-phase polarisation, 5 runs (58 atoms, 48 k-points): 9 to 23 s each on 16 vCPUs, summing to 73 s.", "Together these used 1.9 vCPU-hours."]}}